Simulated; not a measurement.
{"formula": "Li2CdGeCl6", "space_group": "R3", "property": "refractive index and optical absorption", "method": {"name": "r²SCAN by independent particles, moved to HSE06's gap, without excitons, local fields, phonons or spin–orbit coupling", "program": "dft", "known_error": "In our tests on 54 crystals with direct gaps over 1.2 eV, it missed the refractive index measured below the gap by 3% on average, while Abbe numbers were about a quarter too high, and absorption near the edge was often only half the measured."}, "notes": ["The onsets rest on HSE06's gap, which is too narrow in such halides, and leave out excitons, which lower a real edge and so take back part of that error. In our tests on five, that gap lay from 1.5 eV under the measured edge of absorption to 0.3 above it.", "Coordinates of k are in the reciprocal axes of the conventional cell.", "The remaining notes are on the crystal's structure and ground state.", "The gap of a halide in r²SCAN is typically 25 to 35% too narrow, by our tests."], "structure": {"cell": {"a": 6.529, "c": 17.929}, "sites": [["Li", "3a", 0, 0, 0], ["Li", "3a", 0, 0, 0.4966], ["Cd", "3a", 0, 0, 0.1943], ["Ge", "3a", 0, 0, 0.6921], ["Cl", "9b", 0.0123, 0.3207, 0.5956], ["Cl", "9b", 0.0143, 0.6494, 0.7629]], "relaxed_in": "r²SCAN", "starting_structure": "a calculated one from the Alexandria database"}, "values": {"refractive_index_at_long_wavelengths": 1.95, "electronic_permittivity": 3.79, "refractive_index_at_589_nm": 2.01, "refractive_index_at_589_nm_by_polarisation": {"across c": 2.01, "along c": 2.0}, "birefringence_at_long_wavelengths": 0.01, "birefringence_at_589_nm": 0.01, "abbe_number": 22, "onset_of_direct_absorption_at_1_per_μm_eV": 4.35, "onset_above_band_gap_eV": 0.25, "onset_of_direct_absorption_at_10_per_μm_eV": 4.37, "direct_absorption_at_589_nm_per_μm": 0, "efficiency_of_an_ideal_solar_cell_0.5_μm_thick_by_direct_absorption_percent": 0.0}, "ground_state": {"method": "r²SCAN", "program": "dft", "energy_above_hull_meV_per_atom": 46, "magnetic_order": "none"}, "notes_on_the_results": {"notes": ["Every transition is moved up by 0.65 eV, which makes the least direct gap 4.35 eV, as in HSE06. The band gap in HSE06 is 4.11 eV, and without phonons nothing is absorbed between the two.", "The transition across r²SCAN's least direct gap, at the zone-boundary point k = (0.5, 0, 0.5), is allowed: its Kane energy 2|p|²/m is 1.03 eV, as a mean over polarisations (1.4 across c and 0.27 along c).", "Up to 11 eV, the mean ε₂, smoothed by 0.1 eV, has peaks of 3.0 at 4.6 eV, 5.2 at 5.4 eV and 5.2 at 6.8 eV."]}, "run_times": {"this_property": ["HSE06 single point with band energies (10 atoms, 3×3×3 k-mesh, bands at 4 k-points): 22 s on 16 vCPUs (Intel Xeon).", "r²SCAN single point with independent-particle optics (10 atoms, 98 k-points, 83 bands, k·p interpolation between the k-points): 55 s on 4 vCPUs (Intel Xeon).", "r²SCAN single point with independent-particle optics (10 atoms, 98 k-points, 1 k-point for the optics, 22 empty bands): 26 s on 4 vCPUs (Intel Xeon).", "Together these used 11 vCPU-minutes."]}}